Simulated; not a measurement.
{"formula": "Cu2HgSnTe2Se2", "space_group": "Fmm2", "property": "optical response and colour of a metal", "method": {"name": "r²SCAN+rVV10", "program": "dft", "known_error": "In our tests on 21 metals, its reflectance near 633 nm missed the measured one by 4 percentage points in the median, but by 19 to 28 in copper, TiN and AuAl₂, and in an earlier test by 38 in VN."}, "notes": ["The spectrum is that of independent particles, without local fields or spin–orbit coupling. The free electrons' damping isn't calculated, but taken as 0.1 eV. The transitions between bands are smeared by 0.1 eV, and their lifetimes, which would smooth peaks and dips, are left out.", "A reflectance is a flat surface's at normal incidence, and the colour is that of its mirror reflection in daylight. They and ε are means over polarisations. The film is free-standing and has that mean ε, and the sunlight is AM1.5G. The sphere is far smaller than the wavelength, and a value for a range is a mean over photon energy. The dip is the lowest clear local minimum from 390 to 750 nm, and its place is only rough.", "r²SCAN+rVV10 puts the filled d bands of Cu too high, so any transitions from them begin too low, in a true metal by some tenths of an eV.", "The remaining notes are on the crystal's structure and ground state.", "r²SCAN+rVV10 puts Cu's and Ag's filled d levels too high, so such a compound's gap is typically 0.6 to 1.1 eV too narrow, and can close."], "caution": "Some of these results are doubtful; see the notes after them.", "structure": {"cell": {"a": 8.555, "b": 8.524, "c": 11.837}, "sites": [["Cu", "8b", 0.25, 0.25, 0], ["Hg", "4a", 0, 0, 0.232], ["Sn", "4a", 0, 0, 0.7312], ["Te", "8d", 0.2472, 0, 0.8822], ["Se", "8c", 0, 0.2428, 0.5974]], "relaxed_in": "r²SCAN+rVV10", "starting_structure": "a calculated one from the Open Quantum Materials Database"}, "values": {"unscreened_plasma_energy_of_free_electrons_eV": null, "polarisation_of_plasmon_and_onset": "none, as they are those of the mean ε", "lowest_plasmon_eV": null, "interband_onset_eV": null, "reflectance_percent": {"450 nm": 31, "550 nm": 32, "633 nm": 31, "650 nm": 31}, "permittivity_at_633_nm": {"ε1": 8.8, "ε2": 6.8}, "dip_in_reflectance": {"wavelength_nm": 460, "reflectance_percent": 31}, "interband_ε2": {"0.5 eV": 5.7, "0.75 eV": 6.3, "1 eV": 7.8, "1.25 eV": 9.4, "1.5 eV": 9.8, "2 eV": 7.0, "3 eV": 7.4, "5 eV": 9.2}, "colour_CIELAB": {"L*": 63, "a*": 0, "b*": 1, "C*": 1}, "sunlight_absorbed_by_an_opaque_piece_percent": 66, "daylight_through_a_10_nm_film_percent": 47, "width_of_hyperbolic_range_eV": 0.0, "absorption_of_a_small_sphere_in_water_um2_per_um3": {"400 to 700 nm": 10, "700 to 1350 nm": 4.8}, "mean_interband_ε2_from_800_to_2500_nm": 7.9}, "ground_state": {"method": "r²SCAN+rVV10", "program": "dft", "energy_above_hull_meV_per_atom": 32, "magnetic_order": "none"}, "notes_on_the_results": {"notes": ["In this method it is a semimetal, whose few free carriers depend on how the Fermi level is smeared. Their plasma energy comes out about 0.7 eV (0.6 along a, 0.7 along b and 0.6 along c), which is too rough to count as a value, and the plasmon gets none either.", "Up to 8 eV, the mean ε₂ of the transitions between bands has local peaks of 11 at 1.4 eV, 10 at 3.5 eV and 9.7 at 4.6 eV. It is already over 1 at 0.3 eV, the lowest energy that is looked at, so no onset is given.", "At 633 nm, depending on the polarisation, it reflects 35% along a, 29% along b and 31% along c, a contrast of 5 points by the unrounded values.", "The absorption of a small sphere of it in water has no strong, clear peak between 0.5 and 5 eV, but rises to 42 μm² per μm³ by 5 eV. The sphere's plasmon needs ε₁ near −3.5 and a small ε₂.", "From 5.22 eV to 5.67 eV, ε₁ is negative for one polarisation and positive for another, and that is the widest of several such stretches. But to count as hyperbolic it has to be larger in size than ε₂ in both, and no such range is 0.05 eV wide. Within that stretch it comes nearest at 5.32 eV, where ε is −0.15 + 7.7i along a, −0.49 + 8.4i along b and 0.81 + 7.2i along c."]}, "run_times": {"this_property": ["r²SCAN+rVV10 single point with independent-particle optics (8 atoms, 245 k-points, 60 empty bands): 84 min on 4 vCPUs (AMD EPYC)."]}}